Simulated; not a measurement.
{"formula": "Zr3PtGa3", "space_group": "C2/m", "property": "plasma frequency and Fermi velocity", "method": {"name": "r²SCAN", "program": "The DFT code and BoltzTraP2 26.3.1", "known_error": "In our tests on 28 metals, its plasma frequencies missed the measured ones by 13% in the median and were mostly too high, most of all in the magnets Fe and FeSn, at 1.7 and 2.6 times the measured."}, "notes": ["BoltzTraP2 interpolated the bands from 1796 irreducible k-points. The sums over the Fermi surface are at 300 K, without spin–orbit coupling. The plasma frequency is Drude's, unscreened. All electrons are taken to have one mean free path λ, which isn't calculated. Correlations that make electrons heavier are left out."], "values": {"plasma_frequency_eV": 2.73, "rms_fermi_velocity_1e5_m_per_s": 3.34, "resistivity_times_mean_free_path_1e-16_ohm_m2": 23.6, "lowest_plasma_frequency_eV": 2.22, "highest_plasma_frequency_eV": 3.04, "resistivity_times_mean_free_path_along_best_axis_1e-16_ohm_m2": 19.9, "resistivity_times_mean_free_path_along_worst_axis_1e-16_ohm_m2": 31.8}, "structure": {"cell": {"a": 10.222, "b": 4.028, "c": 13.357, "beta": 108.81}, "sites": [["Zr", "4i", 0.0179, 0, 0.3744], ["Zr", "4i", 0.1091, 0, 0.9256], ["Zr", "4i", 0.2328, 0, 0.228], ["Pt", "4i", 0.2668, 0, 0.6176], ["Ga", "4i", 0.3701, 0, 0.462], ["Ga", "4i", 0.3864, 0, 0.9257], ["Ga", "4i", 0.4898, 0, 0.7753]], "relaxed_in": "r²SCAN", "starting_structure": "a calculated one from the Alexandria database"}, "ground_state": {"method": "r²SCAN", "program": "dft", "energy_above_hull_meV_per_atom": 42, "magnetic_order": "none"}, "notes_on_the_results": {"notes": ["The plasma frequency is 3.04 eV at 12° from a, 2.85 along b and 2.22 at 12° from the normal to the ab plane, with a root mean square of 2.73. On their own k-mesh, these sums have 0.48 states per eV and atom at the Fermi level.", "The resistivity times λ is 19.9 × 10⁻¹⁶ Ω m² at 10° from a, 21.9 along b and 31.8 at 10° from the normal to the ab plane, with a harmonic mean of 23.6."]}, "run_times": {"this_property": ["r²SCAN single point with band energies, 8 runs (14 atoms, 200 k-points): from 19 s (bands at 82 k-points) to 62 s (bands at 898 k-points) on 16 vCPUs, summing to 4.9 min.", "BoltzTraP2, band interpolation and Boltzmann transport, 4 runs (14 atoms, 9 bands): from 3 s (82 irreducible k-points) to 13 s (1,796 irreducible k-points) on 4 vCPUs (Intel Xeon), summing to 23 s.", "Together these used 80 vCPU-minutes."]}}